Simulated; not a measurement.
{"formula": "YBiTeO6", "space_group": "P-31c", "property": "band gap under pressure", "method": {"name": "r²SCAN, from cells of slightly less and more volume with the shape and atoms relaxed, at 0 K", "program": "dft", "known_error": "In our tests of r²SCAN on nine mostly stiff crystals without moments, the gap's dE/d ln V was on average 1.0 eV from the measured one and its dE/dP 7 meV per GPa, though a soft crystal's error per GPa can be many times that."}, "notes": ["The slopes leave out spin–orbit coupling, which can change them.", "The remaining notes are on the crystal's structure and ground state.", "With spin–orbit coupling a gap in r²SCAN is usually too narrow, so it needn't be nearer the real one than the gap without."], "caution": "Some of these results are doubtful; see the notes after them.", "values": {"gap_slope_with_pressure_meV_per_GPa": 5.6, "gap_slope_with_log_volume_eV": -0.66, "least_direct_gap_slope_with_log_volume_eV": -0.66, "hydrostatic_bulk_modulus_GPa": 119}, "structure": {"cell": {"a": 5.591, "c": 9.497}, "sites": [["Y", "2c", "1/3", "2/3", 0.25], ["Bi", "2b", 0, 0, 0], ["Te", "2d", "2/3", "1/3", 0.25], ["O", "12i", 0.0435, 0.3811, 0.6365]], "relaxed_in": "r²SCAN", "starting_structure": "a calculated one from the Alexandria database"}, "ground_state": {"method": "r²SCAN", "program": "dft", "energy_above_hull_meV_per_atom": 94, "band_gap_eV": 2.67, "band_gap_with_spin_orbit_eV": 2.29, "magnetic_order": "none"}, "notes_on_the_results": {"notes": ["With 2% less and more volume (steps of 0.02 in ln V), and the shape and atoms relaxed, the pressure changes by +2.47 and −2.30 GPa, which is a bulk modulus of 119 GPa. Each 1% of volume changes a by 0.15% and c by 0.71%.", "The r²SCAN gap changes by +11 meV when squeezed and by −16 meV when stretched, so dE/d ln V is −0.66 eV and dE/dP is 5.6 meV per GPa.", "The gap stays direct, so the least direct gap has nearly the same slope.", "A slope of under 1 eV in the volume is within the method's error, so even its sign is unsure.", "The remaining notes are on the crystal's structure and ground state.", "Without spin–orbit coupling, a wide gap in r²SCAN of an oxide of Bi is typically within about 10% of the measured edge of absorption."]}, "run_times": {"this_property": ["r²SCAN relaxation in a fixed cell, 5 runs (18 atoms, 196 k-points): from 8 s (1 step) to 14 s (4 steps) on 16 vCPUs (AMD EPYC), summing to 55 s.", "r²SCAN single point with band energies, 3 runs (18 atoms, 48 k-points, bands at 30 k-points): 13 to 14 s each on 4 vCPUs (AMD EPYC), summing to 40 s.", "Together these used 17 vCPU-minutes."]}}